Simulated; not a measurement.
{"formula": "Ag2Sc2TiS6", "space_group": "P-31m", "property": "Seebeck coefficient against doping and temperature", "of": {"carriers": "electrons"}, "method": {"name": "Boltzmann equation at a constant relaxation time, on r²SCAN's bands with spin–orbit coupling", "program": "The DFT code and BoltzTraP2 26.3.1", "known_error": "In our tests on 18 doped crystals with gaps under 1 eV in r²SCAN, it missed 76 measured coefficients by 24 μV/K in the median, and nine in ten by under 100."}, "notes": ["BoltzTraP2 interpolated the bands from 246 k-points that symmetry leaves distinct, and misses further points near the edges by about 2 meV.", "Each mass is that of one parabolic band with as many electrons and the same conductivity or Seebeck coefficient. Those are of the electrons alone, and count the undoped crystal's own among them.", "The values without an axis are for grains of all orientations side by side.", "While one sign of carrier conducts, the coefficient depends on how the relaxation time changes with energy, and not on its length. The second set of values has scattering in proportion to the density of states, which in doped crystals missed measurements by more, nearly always falling short, and sometimes had the wrong sign.", "The highest power factor is sought among the dopings of 10¹⁷ to 10²¹ per cm³ that give the coefficient the carriers' own sign, and leave the Fermi level within 0.5 eV of the gap.", "Doping only moves the Fermi level in the static crystal's bands, which is crude at 10²¹ per cm³. Phonon drag and polarons are left out, and whether the crystal can be so doped or so heated isn't calculated.", "The remaining notes are on the crystal's structure and ground state.", "r²SCAN puts Cu's and Ag's filled d levels too high, so such a compound's gap is typically 0.6 to 1.1 eV too narrow, and can close."], "caution": "Some of these results are doubtful; see the notes after them.", "values": {"net_doping_per_cm3": [1e+18, 1e+19, 1e+20, 1e+21], "seebeck_coefficient_microvolt_per_K": {"300 K": [-566, -369, -185, -58], "600 K": [-544, -469, -276, -112], "900 K": [189, -213, -328, -153]}, "seebeck_coefficient_with_scattering_by_density_of_states_microvolt_per_K": {"300 K": [-499, -303, -124, -7], "600 K": [-369, -394, -204, -42], "900 K": [262, -56, -250, -79]}, "seebeck_coefficient_by_axis_microvolt_per_K": {"a": {"300 K": [-569, -373, -189, -61], "600 K": [-572, -474, -282, -117], "900 K": [87, -287, -334, -156]}, "c": {"300 K": [-555, -358, -173, -44], "600 K": [-446, -448, -257, -91], "900 K": [385, 9, -302, -135]}}, "conductivity_over_relaxation_time_1e18_per_ohm_m_s": {"300 K": [0.035, 0.35, 3.3, 23], "600 K": [0.03, 0.27, 2.6, 20], "900 K": [0.29, 0.32, 2.0, 16]}, "conductivity_over_relaxation_time_by_axis_1e18_per_ohm_m_s": {"a": {"300 K": [0.04, 0.4, 3.8, 28], "600 K": [0.035, 0.32, 3.1, 24], "900 K": [0.29, 0.36, 2.4, 20]}, "c": {"300 K": [0.025, 0.25, 2.3, 13], "600 K": [0.021, 0.17, 1.6, 11], "900 K": [0.3, 0.24, 1.1, 8.4]}}, "undoped_seebeck_coefficient_microvolt_per_K": {"600 K": 253, "900 K": 237}, "undoped_seebeck_coefficient_with_scattering_by_density_of_states_microvolt_per_K": {"600 K": 402, "900 K": 289}, "undoped_seebeck_coefficient_by_axis_microvolt_per_K": {"a": {"600 K": 158, "900 K": 141}, "c": {"600 K": 462, "900 K": 415}}, "undoped_conductivity_over_relaxation_time_1e18_per_ohm_m_s": {"600 K": 0.017, "900 K": 0.3}, "undoped_conductivity_over_relaxation_time_by_axis_1e18_per_ohm_m_s": {"a": {"600 K": 0.017, "900 K": 0.29}, "c": {"600 K": 0.016, "900 K": 0.32}}, "undoped_carriers_of_each_sign_per_cm3": {"600 K": 2.1e+17, "900 K": 4.4e+18}, "fermi_level_above_the_conduction_band_bottom_eV": {"300 K": [-0.11, -0.04, 0.03, 0.16], "600 K": [-0.27, -0.16, -0.03, 0.13], "900 K": [-0.36, -0.29, -0.12, 0.09]}, "conductivity_mass_in_electron_masses": {"300 K": [0.8, 0.81, 0.85, 1.2], "600 K": [1.0, 1.0, 1.1, 1.4], "900 K": [1.4, 1.4, 1.4, 1.8]}, "seebeck_mass_in_electron_masses": {"300 K": [1.8, 1.8, 1.8, 2.0], "600 K": [1.9, 1.9, 2.0, 2.1], "900 K": [2.0, 2.0, 2.1, 2.1]}, "highest_power_factor_over_relaxation_time_1e10_W_per_m_K2_s": {"300 K": 12, "600 K": 27, "900 K": 38}, "doping_at_that_power_factor_per_cm3": {"300 K": 2e+20, "600 K": 5e+20, "900 K": 8e+20}, "seebeck_coefficient_at_that_power_factor_microvolt_per_K": {"300 K": -136, "600 K": -160, "900 K": -172}, "gap_of_these_bands_eV": 0.66}, "structure": {"cell": {"a": 6.267, "c": 6.348}, "sites": [["Ag", "2c", "1/3", "2/3", 0], ["Sc", "2d", "1/3", "2/3", 0.5], ["Ti", "1b", 0, 0, 0.5], ["S", "6k", 0.3187, 0, 0.2746]], "relaxed_in": "r²SCAN", "starting_structure": "a calculated one from the Alexandria database"}, "ground_state": {"method": "r²SCAN", "program": "dft", "energy_above_hull_meV_per_atom": 18, "magnetic_order": "none"}, "notes_on_the_results": {"notes": ["The undoped crystal's own electrons and holes change the coefficient by 10 μV/K or more up to 10¹⁸ per cm³ at 600 K and up to 10¹⁹ at 900 K, and the second set's often at heavier doping and lower temperature too. Those values, of which some even have their sign reversed, hang on the gap, and on giving electrons and holes the same relaxation time. r²SCAN usually makes a gap too narrow. HSE06 gives these bands a gap of 1.23 eV.", "The bands have a gap of 0.66 eV, against a gap of 0.68 eV without spin–orbit coupling.", "Within 0.3 eV of their bottom, the conduction bands have minima at L (3 valleys) and at H (2 valleys, 0.21 eV higher). Valleys with a barrier of under 15 meV between them count as one.", "The undoped values hang on the gap, and the coefficient above all on the assumption that electrons and holes have the same relaxation time. At 300 K the gap is too wide for the sums to give them."]}, "run_times": {"this_property": ["r²SCAN+SOC single point with band energies, 3 runs (11 atoms, 96 k-points): from 22 s (bands at 34 k-points) to 85 s (bands at 158 k-points) on 16 vCPUs (Intel Xeon), summing to 2.3 min.", "BoltzTraP2, band interpolation and Boltzmann transport (11 atoms, 7 bands, 246 irreducible k-points): 4 s on 4 vCPUs (AMD EPYC).", "BoltzTraP2, band interpolation and search for valleys (11 atoms, 7 bands, 246 irreducible k-points): 2 s on 4 vCPUs (AMD EPYC).", "Together these used 37 vCPU-minutes."]}}